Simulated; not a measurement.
{"material": "Si₀.₂₅Ge₀.₇₅/Si₀.₀₉₃₇₅Ge₀.₈₁₂₅Sn₀.₀₉₃₇₅ on Ge(001)", "family": "junctions of silicon, germanium and tin", "design": {"substrate": "Ge", "face": "001", "first": "Si0.25Ge0.75", "second": "Si0.09375Ge0.8125Sn0.09375"}, "junction": "Si₀.₂₅Ge₀.₇₅/Si₀.₀₉₃₇₅Ge₀.₈₁₂₅Sn₀.₀₉₃₇₅ on Ge(001)", "substrate": "Ge", "face": "001", "method": "VASP. Each layer is strained to the substrate's lattice and relaxed in r²SCAN+rVV10. Its band edges are HSE06's, plus the shift that spin–orbit coupling gives the valence edge in r²SCAN. A superlattice of the two, relaxed in r²SCAN, lines them up. An alloy's conduction edge is the centre of its lowest unfolded valley. Its valence edge comes from the centre of its cell's three top levels, split again by the standard three-band formula, with its parents' calculated splitting under this strain and the cell's own strength of spin–orbit coupling.", "check_against_measurements": {"summary": "Against 19 measured junctions on (001), the barrier for holes missed by 0.10 eV on average, which passed narrowly. Most were measured by only one laboratory each, 17 have pure silicon as one side, and only three differ in tin, by up to 10%. The four barriers for electrons all join silicon to alloys with at most 35% germanium, so those in germanium-rich or tin alloys are unchecked, as are junctions of germanium with its tin alloys, the (110) face and the gaps.", "properties": {"barrier for holes": {"bar": "met", "least_change_taken_as_resolved": "0.2 eV"}, "barrier for electrons": {"bar": "missed, with only four measured junctions against the six needed, though those were 0.05 eV off on average", "least_change_taken_as_resolved": "0.2 eV"}}}, "limits": "The atoms are at rest and the interfaces abrupt. Each layer is taken as coherent and uniform, whether or not it could be grown so. This method's gaps are mostly too small, by up to about 0.3 eV in cubic III–V compounds, 0.5 in cubic II–VI ones and 0.9 in ZnO, so it can close a narrow gap that is really open. Against the centre of the top levels in cells of 256 atoms, in r²SCAN without spin–orbit coupling, an alloy's valence edge was mostly within 0.04 eV, but up to 0.12 too low in alloys of very unlike anions, whose highest, partly localised level lay up to 0.18 above it. The small cell also mixes the valleys, so the conduction edge can lie 0.3 eV above the cell's lowest level, and is then uncertain by about 0.1.", "definition": "A barrier is the step in energy that a carrier meets in passing from the first layer into the second, as the mean of the superlattice's two interfaces. For electrons it is the second layer's conduction edge less the first's, and for holes the first layer's valence edge less the second's.", "barriers_eV": {"HSE06": {"electrons": 0.061, "holes": -0.215}, "HSE06 with spin–orbit coupling": {"electrons": 0.061, "holes": -0.269}}, "alignment_as_calculated": "of type II, with electrons in the first layer and holes in the second, whose edges lie 0.52 eV apart, though its smaller barrier is near enough to zero for the method's error to change the type", "first_layer": {"material": "Si0.25Ge0.75", "cell": "one special quasirandom structure of 32 atoms", "unstrained_a_by_Vegards_law_A": 5.596, "mean_strain_in_plane_percent": 0.96, "strain_along_growth_axis_percent": -0.87, "mean_tensile_stress_in_plane_GPa": 1.6, "mean_bond_lengths_A": {"Ge–Ge": 2.451, "Si–Ge": 2.413, "Si–Si": 2.377}, "band_gap_eV": {"HSE06": 0.835, "HSE06 with spin–orbit coupling": 0.788}, "HSE06_valleys_above_conduction_edge_eV": {"Δ": [0.2, 0.19, 0.0], "X": [0.34, 0.3, 0.12], "L": [0.14, 0.15, 0.13, 0.16], "Γ": [0.64]}, "splitting_of_top_two_valence_bands_from_its_parents_under_this_strain_eV": 0.097, "small_cells_own_highest_level_above_the_valence_edge_eV": 0.003, "structure_before_relaxing": {"cell_A": [[7.99, 0.0, 0.0], [0.0, 7.99, 0.0], [0.0, 0.0, 11.091]], "symbols": ["Ge", "Ge", "Ge", "Ge", "Si", "Ge", "Ge", "Ge", "Ge", "Ge", "Ge", "Ge", "Si", "Si", "Ge", "Ge", "Ge", "Ge", "Ge", "Si", "Ge", "Ge", "Ge", "Ge", "Ge", "Ge", "Si", "Ge", "Si", "Ge", "Si", "Si"], "positions_A": [[0.0, 0.0, 0.693], [1.998, 0.0, 2.08], [1.998, 1.998, 3.466], [0.0, 1.998, 4.852], [0.0, 0.0, 6.239], [1.998, 0.0, 7.625], [1.998, 1.998, 9.012], [0.0, 1.998, 10.398], [0.0, 3.995, 0.693], [1.998, 3.995, 2.08], [1.998, 5.993, 3.466], [0.0, 5.993, 4.852], [0.0, 3.995, 6.239], [1.998, 3.995, 7.625], [1.998, 5.993, 9.012], [0.0, 5.993, 10.398], [3.995, 0.0, 0.693], [5.993, 0.0, 2.08], [5.993, 1.998, 3.466], [3.995, 1.998, 4.852], [3.995, 0.0, 6.239], [5.993, 0.0, 7.625], [5.993, 1.998, 9.012], [3.995, 1.998, 10.398], [3.995, 3.995, 0.693], [5.993, 3.995, 2.08], [5.993, 5.993, 3.466], [3.995, 5.993, 4.852], [3.995, 3.995, 6.239], [5.993, 3.995, 7.625], [5.993, 5.993, 9.012], [3.995, 5.993, 10.398]]}, "structure_after_relaxing": {"cell_A": [[7.99, 0.0, 0.0], [0.0, 7.99, 0.0], [0.0, 0.0, 11.094]], "symbols": ["Ge", "Ge", "Ge", "Ge", "Si", "Ge", "Ge", "Ge", "Ge", "Ge", "Ge", "Ge", "Si", "Si", "Ge", "Ge", "Ge", "Ge", "Ge", "Si", "Ge", "Ge", "Ge", "Ge", "Ge", "Ge", "Si", "Ge", "Si", "Ge", "Si", "Si"], "positions_A": [[-0.004, -0.005, 0.695], [2.007, -0.004, 2.086], [2.025, 2.002, 3.501], [-0.0, 2.002, 4.911], [-0.008, -0.012, 6.247], [1.978, -0.006, 7.598], [1.993, 2.027, 8.973], [-0.001, 2.006, 10.397], [-0.008, 4.001, 0.701], [2.003, 4.001, 2.079], [1.994, 5.99, 3.486], [-0.024, 5.988, 4.883], [0.017, 4.006, 6.267], [2.003, 4.0, 7.579], [2.024, 5.962, 8.988], [-0.023, 5.984, 10.367], [4.001, -0.035, 0.664], [5.984, -0.027, 2.116], [5.966, 2.007, 3.509], [3.996, 2.028, 4.887], [4.003, 0.02, 6.219], [6.013, -0.028, 7.628], [5.997, 2.002, 8.996], [3.996, 2.001, 10.387], [4.006, 4.03, 0.669], [5.988, 4.023, 2.111], [5.995, 5.985, 3.493], [4.017, 5.962, 4.861], [3.976, 3.977, 6.241], [5.985, 4.021, 7.605], [5.967, 5.987, 9.01], [4.018, 5.989, 10.359]]}}, "second_layer": {"material": "Si0.09375Ge0.8125Sn0.09375", "cell": "one special quasirandom structure of 32 atoms", "unstrained_a_by_Vegards_law_A": 5.713, "mean_strain_in_plane_percent": -1.1, "strain_along_growth_axis_percent": 0.92, "mean_tensile_stress_in_plane_GPa": -1.5, "mean_bond_lengths_A": {"Ge–Ge": 2.448, "Ge–Sn": 2.567, "Si–Ge": 2.418, "Si–Si": 2.368, "Sn–Sn": 2.697}, "band_gap_eV": {"HSE06": 0.681, "HSE06 with spin–orbit coupling": 0.58}, "HSE06_valleys_above_conduction_edge_eV": {"L": [0.0, 0.01, 0.0, 0.03], "Δ": [0.12, 0.13, 0.24], "Γ": [0.13], "X": [0.24, 0.27, 0.31]}, "splitting_of_top_two_valence_bands_from_its_parents_under_this_strain_eV": 0.089, "small_cells_own_highest_level_above_the_valence_edge_eV": 0.029, "structure_before_relaxing": {"cell_A": [[7.99, 0.0, 0.0], [0.0, 7.99, 0.0], [0.0, 0.0, 11.546]], "symbols": ["Ge", "Ge", "Ge", "Ge", "Ge", "Ge", "Ge", "Ge", "Ge", "Ge", "Ge", "Ge", "Ge", "Sn", "Ge", "Ge", "Si", "Ge", "Ge", "Ge", "Ge", "Ge", "Sn", "Ge", "Ge", "Si", "Ge", "Ge", "Ge", "Sn", "Ge", "Si"], "positions_A": [[0.0, 0.0, 0.722], [1.998, 0.0, 2.165], [1.998, 1.998, 3.608], [0.0, 1.998, 5.051], [0.0, 0.0, 6.494], [1.998, 0.0, 7.938], [1.998, 1.998, 9.381], [0.0, 1.998, 10.824], [0.0, 3.995, 0.722], [1.998, 3.995, 2.165], [1.998, 5.993, 3.608], [0.0, 5.993, 5.051], [0.0, 3.995, 6.494], [1.998, 3.995, 7.938], [1.998, 5.993, 9.381], [0.0, 5.993, 10.824], [3.995, 0.0, 0.722], [5.993, 0.0, 2.165], [5.993, 1.998, 3.608], [3.995, 1.998, 5.051], [3.995, 0.0, 6.494], [5.993, 0.0, 7.938], [5.993, 1.998, 9.381], [3.995, 1.998, 10.824], [3.995, 3.995, 0.722], [5.993, 3.995, 2.165], [5.993, 5.993, 3.608], [3.995, 5.993, 5.051], [3.995, 3.995, 6.494], [5.993, 3.995, 7.938], [5.993, 5.993, 9.381], [3.995, 5.993, 10.824]]}, "structure_after_relaxing": {"cell_A": [[7.99, 0.0, 0.0], [0.0, 7.99, 0.0], [0.0, 0.0, 11.531]], "symbols": ["Ge", "Ge", "Ge", "Ge", "Ge", "Ge", "Ge", "Ge", "Ge", "Ge", "Ge", "Ge", "Ge", "Sn", "Ge", "Ge", "Si", "Ge", "Ge", "Ge", "Ge", "Ge", "Sn", "Ge", "Ge", "Si", "Ge", "Ge", "Ge", "Sn", "Ge", "Si"], "positions_A": [[0.014, -0.014, 0.788], [2.031, -0.022, 2.149], [2.006, 1.971, 3.564], [-0.003, 1.958, 4.981], [0.012, -0.025, 6.473], [2.002, -0.008, 7.955], [2.004, 1.914, 9.472], [0.08, 1.978, 10.945], [-0.012, 4.015, 0.775], [2.003, 4.015, 2.182], [2.002, 6.017, 3.571], [0.013, 6.026, 4.96], [0.025, 4.009, 6.299], [2.006, 3.997, 7.94], [2.03, 6.073, 9.485], [-0.006, 6.022, 10.862], [3.983, -0.038, 0.763], [5.961, -0.006, 2.132], [5.984, 2.001, 3.542], [3.999, 1.961, 4.986], [3.982, -0.02, 6.468], [5.988, -0.086, 7.866], [5.989, 1.92, 9.449], [3.918, 1.951, 10.968], [4.008, 4.04, 0.752], [5.988, 4.0, 2.161], [5.988, 5.988, 3.55], [3.982, 6.022, 4.967], [3.97, 4.004, 6.293], [5.985, 4.09, 7.847], [5.957, 6.081, 9.471], [3.997, 6.048, 10.886]]}}, "superlattice_before_relaxing": {"cell_A": [[7.99, 0.0, 0.0], [0.0, 7.99, 0.0], [0.0, 0.0, 33.938]], "symbols": ["Ge", "Ge", "Ge", "Ge", "Si", "Ge", "Ge", "Ge", "Ge", "Ge", "Ge", "Ge", "Si", "Si", "Ge", "Ge", "Ge", "Ge", "Ge", "Si", "Ge", "Ge", "Ge", "Ge", "Ge", "Ge", "Si", "Ge", "Si", "Ge", "Si", "Si", "Ge", "Ge", "Ge", "Ge", "Ge", "Ge", "Ge", "Ge", "Ge", "Ge", "Ge", "Si", "Ge", "Ge", "Si", "Ge", "Ge", "Ge", "Ge", "Ge", "Ge", "Ge", "Ge", "Ge", "Ge", "Ge", "Ge", "Ge", "Ge", "Sn", "Ge", "Ge", "Si", "Ge", "Ge", "Ge", "Ge", "Ge", "Sn", "Ge", "Ge", "Si", "Ge", "Ge", "Ge", "Sn", "Ge", "Si", "Ge", "Ge", "Ge", "Ge", "Ge", "Ge", "Ge", "Ge", "Si", "Ge", "Ge", "Ge", "Ge", "Si", "Ge", "Ge"], "positions_A": [[7.986, 7.985, 0.695], [2.007, 7.986, 2.086], [2.025, 2.002, 3.501], [7.99, 2.002, 4.911], [7.983, 7.978, 6.247], [1.978, 7.985, 7.598], [1.993, 2.027, 8.973], [7.99, 2.006, 10.397], [7.982, 4.001, 0.701], [2.003, 4.001, 2.079], [1.994, 5.99, 3.486], [7.967, 5.988, 4.883], [0.017, 4.006, 6.267], [2.003, 4.0, 7.579], [2.024, 5.962, 8.988], [7.967, 5.984, 10.367], [4.001, 7.955, 0.664], [5.984, 7.964, 2.116], [5.966, 2.007, 3.509], [3.996, 2.028, 4.887], [4.003, 0.02, 6.219], [6.013, 7.963, 7.628], [5.997, 2.002, 8.996], [3.996, 2.001, 10.387], [4.006, 4.03, 0.669], [5.988, 4.023, 2.111], [5.995, 5.985, 3.493], [4.017, 5.962, 4.861], [3.976, 3.977, 6.241], [5.985, 4.021, 7.605], [5.967, 5.987, 9.01], [4.018, 5.989, 10.359], [7.986, 7.985, 11.79], [2.007, 7.986, 13.18], [2.025, 2.002, 14.595], [7.99, 2.002, 16.006], [7.982, 4.001, 11.796], [2.003, 4.001, 13.174], [1.994, 5.99, 14.58], [7.967, 5.988, 15.977], [4.001, 7.955, 11.758], [5.984, 7.964, 13.21], [5.966, 2.007, 14.603], [3.996, 2.028, 15.982], [4.006, 4.03, 11.764], [5.988, 4.023, 13.205], [5.995, 5.985, 14.587], [4.017, 5.962, 15.955], [0.014, 7.976, 17.429], [2.031, 7.969, 18.79], [2.006, 1.971, 20.205], [7.987, 1.958, 21.622], [0.012, 7.965, 23.114], [2.002, 7.983, 24.597], [2.004, 1.914, 26.113], [0.08, 1.978, 27.586], [7.978, 4.015, 17.416], [2.003, 4.015, 18.824], [2.002, 6.017, 20.213], [0.013, 6.026, 21.601], [0.025, 4.009, 22.941], [2.006, 3.997, 24.582], [2.03, 6.073, 26.127], [7.984, 6.022, 27.504], [3.983, 7.952, 17.404], [5.961, 7.984, 18.773], [5.984, 2.001, 20.184], [3.999, 1.961, 21.628], [3.982, 7.97, 23.109], [5.988, 7.904, 24.508], [5.989, 1.92, 26.091], [3.918, 1.951, 27.609], [4.008, 4.04, 17.394], [5.988, 4.0, 18.802], [5.988, 5.988, 20.191], [3.982, 6.022, 21.609], [3.97, 4.004, 22.935], [5.985, 4.09, 24.488], [5.957, 6.081, 26.112], [3.997, 6.048, 27.527], [0.014, 7.976, 28.96], [2.031, 7.969, 30.321], [2.006, 1.971, 31.736], [7.987, 1.958, 33.153], [7.978, 4.015, 28.948], [2.003, 4.015, 30.355], [2.002, 6.017, 31.744], [0.013, 6.026, 33.132], [3.983, 7.952, 28.935], [5.961, 7.984, 30.304], [5.984, 2.001, 31.715], [3.999, 1.961, 33.159], [4.008, 4.04, 28.925], [5.988, 4.0, 30.333], [5.988, 5.988, 31.722], [3.982, 6.022, 33.14]]}, "superlattice_after_relaxing": {"cell_A": [[7.99, 0.0, 0.0], [0.0, 7.99, 0.0], [0.0, 0.0, 33.938]], "symbols": ["Ge", "Ge", "Ge", "Ge", "Si", "Ge", "Ge", "Ge", "Ge", "Ge", "Ge", "Ge", "Si", "Si", "Ge", "Ge", "Ge", "Ge", "Ge", "Si", "Ge", "Ge", "Ge", "Ge", "Ge", "Ge", "Si", "Ge", "Si", "Ge", "Si", "Si", "Ge", "Ge", "Ge", "Ge", "Ge", "Ge", "Ge", "Ge", "Ge", "Ge", "Ge", "Si", "Ge", "Ge", "Si", "Ge", "Ge", "Ge", "Ge", "Ge", "Ge", "Ge", "Ge", "Ge", "Ge", "Ge", "Ge", "Ge", "Ge", "Sn", "Ge", "Ge", "Si", "Ge", "Ge", "Ge", "Ge", "Ge", "Sn", "Ge", "Ge", "Si", "Ge", "Ge", "Ge", "Sn", "Ge", "Si", "Ge", "Ge", "Ge", "Ge", "Ge", "Ge", "Ge", "Ge", "Si", "Ge", "Ge", "Ge", "Ge", "Si", "Ge", "Ge"], "positions_A": [[7.969, 8.002, 0.652], [2.0, 8.004, 2.049], [2.017, 2.001, 3.494], [7.99, 2.002, 4.913], [7.983, 7.975, 6.239], [1.978, 7.983, 7.592], [1.992, 2.03, 8.967], [7.993, 2.01, 10.404], [7.98, 3.984, 0.644], [1.99, 3.984, 2.054], [1.989, 5.992, 3.446], [7.969, 5.989, 4.864], [0.019, 4.011, 6.259], [2.004, 4.002, 7.569], [2.025, 5.959, 8.985], [7.969, 5.98, 10.372], [4.016, 7.993, 0.651], [5.99, 7.975, 2.107], [5.973, 2.011, 3.506], [3.995, 2.03, 4.875], [4.003, 0.017, 6.205], [6.014, 7.96, 7.622], [5.999, 2.003, 8.994], [3.994, 2.0, 10.386], [4.006, 3.993, 0.668], [6.001, 4.014, 2.087], [6.0, 5.983, 3.467], [4.015, 5.961, 4.832], [3.975, 3.981, 6.227], [5.985, 4.024, 7.598], [5.968, 5.987, 9.01], [4.017, 5.988, 10.355], [7.992, 7.983, 11.795], [2.011, 7.98, 13.2], [2.041, 2.004, 14.614], [7.982, 2.009, 15.979], [7.983, 4.002, 11.819], [2.02, 4.005, 13.192], [2.006, 5.985, 14.619], [7.954, 5.98, 15.982], [3.996, 7.951, 11.758], [5.982, 7.959, 13.204], [5.952, 1.994, 14.604], [4.005, 1.98, 16.02], [4.006, 4.033, 11.761], [5.974, 4.024, 13.221], [5.984, 5.994, 14.599], [4.032, 6.01, 16.012], [-0.01, 7.994, 17.367], [2.028, 8.003, 18.725], [1.999, 1.961, 20.207], [7.99, 1.952, 21.635], [0.016, 7.957, 23.115], [2.002, 7.979, 24.601], [2.004, 1.91, 26.119], [0.083, 1.97, 27.601], [7.952, 3.989, 17.429], [2.001, 3.983, 18.806], [2.006, 6.028, 20.152], [0.023, 6.033, 21.574], [0.03, 4.018, 22.934], [2.006, 3.999, 24.588], [2.03, 6.077, 26.136], [7.986, 6.028, 27.515], [4.006, 8.02, 17.353], [5.962, 7.999, 18.756], [5.991, 1.991, 20.203], [3.995, 1.955, 21.63], [3.978, 7.966, 23.109], [5.988, 7.9, 24.508], [5.99, 1.918, 26.097], [3.915, 1.944, 27.623], [4.033, 3.963, 17.412], [5.988, 3.984, 18.833], [5.983, 5.996, 20.179], [3.971, 6.029, 21.589], [3.965, 4.009, 22.927], [5.985, 4.093, 24.486], [5.956, 6.083, 26.121], [3.995, 6.055, 27.538], [0.019, 7.972, 28.996], [2.033, 7.959, 30.382], [2.011, 2.001, 31.76], [7.973, 2.0, 33.147], [7.982, 4.018, 28.948], [2.003, 4.025, 30.363], [2.001, 5.988, 31.812], [-0.018, 5.991, 33.185], [3.976, 7.947, 28.967], [5.958, 7.982, 30.337], [5.978, 2.031, 31.711], [4.011, 2.01, 33.176], [4.003, 4.045, 28.925], [5.987, 4.004, 30.316], [5.988, 5.96, 31.735], [4.013, 5.981, 33.19]]}, "run_times": ["r²SCAN+rVV10 relaxation of a strained layer in VASP, 2 runs (32 atoms): 1,734 to 1,832 s each on 16 vCPUs (AMD EPYC, Intel Xeon).", "r²SCAN and HSE06 levels of a strained layer in VASP, 2 runs (32 atoms): 2,584 to 2,785 s each on 16 vCPUs (AMD EPYC).", "r²SCAN levels of a strained layer, without and with spin–orbit coupling, in VASP, 2 runs (32 atoms): 670 to 914 s each on 16 vCPUs (AMD EPYC).", "r²SCAN relaxation of the superlattice in VASP (96 atoms): 1,368 s on 60 vCPUs (AMD EPYC)."]}